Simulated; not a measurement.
{"formula": "TeO2", "space_group": "P4_12_12", "property": "Bader charges", "method": {"name": "r²SCAN, with Bader's analysis of the density", "program": "our DFT code", "known_error": "In our tests on over 100 crystals, our DFT code's and VASP's mean charges of an element differed by 0.01 e in the median, and by about 0.3 e at most, in perchlorates, where our DFT code's match a calculation with all the electrons."}, "notes": ["A Bader charge is not an oxidation state: in a salt it's usually smaller, and in an alloy it also counts how the atoms share the space.", "Our own script averages the atoms' charges, and gives any maximum of the density on a bond between two like atoms of a non-metal or metalloid to those atoms.", "The values leave out spin–orbit coupling.", "The remaining notes are on the crystal's structure and ground state.", "The gap in r²SCAN is typically 20 to 30% too narrow, by our tests."], "values": {"mean_charges_e": {"Te": 2.47, "O": -1.24}, "mean_basin_volumes_Å3": {"Te": 16.6, "O": 14.3}}, "structure": {"cell": {"a": 4.845, "c": 7.704}, "sites": [["Te", "4a", 0.0299, 0.0299, 0], ["O", "8b", 0.1389, 0.262, 0.184]], "relaxed_in": "r²SCAN", "starting_structure": "a calculated one from the Materials Project"}, "ground_state": {"method": "r²SCAN", "program": "our DFT code", "energy_above_hull_meV_per_atom": 0, "magnetic_order": "none"}, "notes_on_the_results": {"notes": ["The remaining notes are on the crystal's structure and ground state.", "The crystal's relaxation began in space group P2_12_12_1 with 12 atoms in the primitive cell, and ended within 0.03 Å of the higher symmetry of space group P4_12_12."]}, "run_times": {"this_property": ["Our DFT code, r²SCAN single point with Bader charges (12 atoms, 216 k-points): 14 s on 4 vCPUs (AMD EPYC)."]}}